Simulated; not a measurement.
{"formula": "Rb3Y3NpTe8", "space_group": "R-3m", "property": "effective masses", "method": {"name": "r²SCAN+rVV10 without spin–orbit coupling or phonons, as the bare bands' conductivity masses, averaged over each edge's carriers at 300 K", "program": "The DFT code and BoltzTraP2 26.3.1", "known_error": "We have no test on magnets or on bands as narrow as its electrons', whose masses depend strongly on the functional, and whose real carriers often hop as small polarons."}, "notes": ["A carrier's mass is the harmonic mean over directions.", "The distance to the next band is the least at one k-point, among the states within 0.1 eV of the edge.", "A density-of-states mass is that of one band with both spins which would hold as many carriers.", "Spin–orbit coupling splits a degenerate valence top, and can make the holes' density-of-states mass lighter.", "The moments are held in their order, which a real crystal may have lost at 300 K. Another order, even of nearly the same energy, can halve or double a heavy mass.", "Values are capped at 50 mₑ. A heavier mass is only rough, and the interpolation's noise can make it far too light.", "In reality an actinide's 5f bands are much changed by spin–orbit coupling and by correlation, which are left out, so the figures for any edge that is made of them are only a rough guide.", "Coordinates of k are in the reciprocal axes of the conventional cell.", "The remaining notes are on the crystal's structure and ground state.", "A partly filled 5f shell has several states in r²SCAN, and a calculation can end in one that is up to 0.1 eV per atom above the lowest, with another gap and another ranking of the magnetic orders.", "The ground state's moments on neptunium are the spins alone, without the orbital moments that spin–orbit coupling brings. The real moments on neptunium, and their order, may be quite different, or they may vanish.", "With moments on an open 5f shell, the gap in r²SCAN+rVV10 was typically one to two thirds of HSE06's in our tests, both without spin–orbit coupling, which may narrow them.", "r²SCAN+rVV10 can choose the wrong magnetic order, or give one to a crystal that really has none."], "caution": "Some of these results are doubtful; see the notes after them.", "values": {"electron_mass_mₑ": 3.6, "electron_masses_by_direction_mₑ": {"in the ab plane": 2.4, "along c": "over 50"}, "electron_density_of_states_mass_mₑ": 6.2, "effective_density_of_conduction_states_at_300_K_per_cm3": 3.8e+20, "conduction_bottom_at": "zone-boundary point k = (0.5, 0, 0.5)", "distance_to_the_next_conduction_band_of_its_spin_eV": 0.0, "distance_to_the_conduction_bottom_of_the_other_spin_eV": 1.11, "hole_mass_mₑ": 1.1, "hole_masses_by_direction_mₑ": {"in the ab plane": 0.8, "along c": 3.1}, "hole_density_of_states_mass_mₑ": 1.5, "effective_density_of_valence_states_at_300_K_per_cm3": 4.8e+19, "valence_top_at": "Γ", "distance_to_the_next_valence_band_of_its_spin_eV": 0.0, "distance_to_the_valence_top_of_the_other_spin_eV": 0.06}, "structure": {"cell": {"a": 8.841, "c": 25.82}, "sites": [["Rb", "9d", 0.5, 0, 0.5], ["Y", "9e", 0.5, 0, 0], ["Np", "3a", 0, 0, 0], ["Te", "6c", 0, 0, 0.2662], ["Te", "18h", 0.1663, 0.8337, 0.0672]], "relaxed_in": "r²SCAN+rVV10", "starting_structure": "a calculated one from the Alexandria database"}, "ground_state": {"method": "r²SCAN+rVV10", "program": "dft", "energy_above_hull_meV_per_atom": 47, "magnetic_order": "ferromagnetic", "kind_of_order_is_decided_in_this_method": false}, "notes_on_the_results": {"notes": ["Electrons, whose edge lies at the zone-boundary point k = (0.5, 0, 0.5): 2.38 mₑ in the ab plane and over 270 along c, with a harmonic mean of 3.55. Their density-of-states mass, that of one band with both spins which would hold as many carriers as all their valleys do, is 6.17 mₑ. At the edge's own wavevector, the next band of its spin lies 0.18 eV higher. Among the states within 0.1 eV of the edge, that vertical distance falls to zero. The other spin's edge lies about 1.11 eV higher.", "Two bands of one spin meet at the valence top, to within 5 meV.", "HSE06 puts the conduction bottom at zone-boundary point k = (0, 0.5, 1), so the electrons' masses may differ from these.", "The gap of these bands, 0.57 eV, is well under HSE06's, 1.29, so their edges may be other states than the real ones, or have other shapes.", "The remaining notes are on the crystal's structure and ground state.", "The magnetic order is undecided, since the lowest states are too close to rank with confidence.", "The magnetic order is in doubt, since the runs that ranked the orders may have filled the orbitals differently."]}, "run_times": {"this_property": ["r²SCAN+rVV10 single point with band energies, 7 runs (15 atoms, 108 k-points, spin-polarised): from 32 s (bands at 16 k-points) to 6.3 min (bands at 320 k-points) on 16 vCPUs, summing to 19 min.", "BoltzTraP2, band interpolation and Boltzmann transport (15 atoms, 11 bands, 403 irreducible k-points): 14 s on 4 vCPUs (AMD EPYC).", "Together these used 5.1 vCPU-hours."]}}